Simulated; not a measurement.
{"formula": "Zr3O3N2", "space_group": "Cm", "property": "refractive index and optical absorption", "method": {"name": "r²SCAN by independent particles, moved to HSE06's gap, without excitons, local fields, phonons or spin–orbit coupling", "program": "dft", "known_error": "In our tests on 54 crystals with direct gaps over 1.2 eV, it missed the refractive index measured below the gap by 3% on average, while Abbe numbers were about a quarter too high, and absorption near the edge was often only half the measured."}, "notes": ["Coordinates of k are in the reciprocal axes of the conventional cell.", "The remaining notes are on the crystal's structure and ground state.", "The gap in r²SCAN is typically 20 to 30% too narrow, by our tests."], "caution": "The crystal's structure or ground state is in some doubt; see the notes after the results.", "structure": {"cell": {"a": 10.695, "b": 4.01, "c": 10.71, "beta": 90.59}, "sites": [["Zr", "2a", 0, 0, 0], ["Zr", "2a", 0.0063, 0, 0.3839], ["Zr", "2a", 0.045, 0, 0.6924], ["Zr", "2a", 0.6716, 0, 0.193], ["Zr", "2a", 0.7194, 0, 0.5], ["Zr", "2a", 0.7266, 0, 0.8834], ["O", "2a", 0.1098, 0, 0.1952], ["O", "2a", 0.171, 0, 0.8634], ["O", "2a", 0.6166, 0, 0.7005], ["O", "2a", 0.8183, 0, 0.3289], ["O", "2a", 0.8206, 0, 0.0631], ["O", "2a", 0.9075, 0, 0.5561], ["N", "2a", 0.1601, 0, 0.5226], ["N", "2a", 0.565, 0, 0.3633], ["N", "2a", 0.5686, 0, 0.0188], ["N", "2a", 0.9092, 0, 0.8292]], "relaxed_in": "r²SCAN", "starting_structure": "a calculated one from the Materials Project"}, "values": {"refractive_index_at_long_wavelengths": 2.25, "electronic_permittivity": 5.07, "refractive_index_at_589_nm": 2.33, "refractive_index_at_589_nm_by_polarisation": {"at 39° from c": 2.29, "along b": 2.34, "at 39° from a": 2.35}, "birefringence_at_long_wavelengths": 0.051, "birefringence_at_589_nm": 0.062, "abbe_number": 23, "onset_of_direct_absorption_at_1_per_μm_eV": 4.27, "onset_above_band_gap_eV": 0.25, "onset_of_direct_absorption_at_10_per_μm_eV": 4.49, "direct_absorption_at_589_nm_per_μm": 0, "efficiency_of_an_ideal_solar_cell_0.5_μm_thick_by_direct_absorption_percent": 0.0}, "ground_state": {"method": "r²SCAN", "program": "dft", "energy_above_hull_meV_per_atom": 37, "magnetic_order": "none"}, "notes_on_the_results": {"notes": ["Every transition is moved up by 0.84 eV, which makes the least direct gap 4.27 eV, as in HSE06. The band gap in HSE06 is 4.02 eV, and without phonons nothing is absorbed between the two.", "The transition across r²SCAN's least direct gap, at a point near k = (0.75, 0, 0.28), is allowed: its Kane energy 2|p|²/m is 1.23 eV, as a mean over polarisations.", "Some polarisation reaches 1 per μm at 4.27 eV, and at 4.46 eV all of them do, a spread of 0.19 eV. The first polarisation lies along b and the last at 4° from a, 90° apart.", "Up to 11 eV, the mean ε₂, smoothed, has peaks of 7.0 at 5.9 eV and 6.4 at 9.5 eV.", "The onsets share the error of HSE06's gap. In our tests on crystals other than halides to which it gave 4 to 6 eV, HSE06 missed 14 measured band gaps by 0.4 eV on average, nearly always too narrow, and 28 edges of absorption by as much, either way.", "The remaining notes are on the crystal's structure and ground state.", "Another structure of this formula, one from the Materials Project in space group Cm too but with its atoms arranged differently, lies 34 meV per atom below the crystal."]}, "run_times": {"this_property": ["HSE06 single point with band energies (16 atoms, 24 k-points, bands at 7 k-points): 29 s on 16 vCPUs (AMD EPYC).", "r²SCAN single point with independent-particle optics, 2 runs (16 atoms, 80 k-points): 40 s (1 k-point for the optics, 56 empty bands) and 5.9 min (80 empty bands) on 4 vCPUs (AMD EPYC).", "Together these used 34 vCPU-minutes."]}}